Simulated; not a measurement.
{"formula": "RbLaSe4", "space_group": "P4/nbm", "property": "relaxed structure and formation energy", "method": {"name": "r²SCAN+rVV10", "program": "dft"}, "notes": ["A learned potential took the relaxation's first steps, and DFT finished it. No distortion of lower symmetry was looked for, except any that an order of spins or orbitals brings, so the crystal may be unstable against one.", "The hull is built from a list of measured and predicted phases of these elements, in the same method. Most of those were relaxed by a learned potential and then loosely by DFT, which in a few left the potential's cell as it was.", "The formation energy is relative to bcc Rb, double hcp La and trigonal Se.", "Our list of phases has no other structure of this formula, so none was compared.", "The gap in r²SCAN+rVV10 is typically 20 to 30% too narrow, by our tests."], "structure": {"origin_choice": 2, "cell": {"a": 6.439, "c": 8.632}, "sites": [["Rb", "2a", 0.25, 0.25, 0], ["La", "2b", 0.25, 0.25, 0.5], ["Se", "8m", 0.1185, 0.8815, 0.2887]], "relaxed_in": "r²SCAN+rVV10", "before_relaxation": {"source": "a calculated one from the Open Quantum Materials Database", "space_group": "P4/nbm", "origin_choice": 2, "cell": {"a": 6.464, "c": 8.784}, "sites": [["Rb", "2a", 0.25, 0.25, 0], ["La", "2b", 0.25, 0.25, 0.5], ["Se", "8m", 0.1173, 0.8827, 0.291]]}}, "values": {"formation_energy_eV_per_atom": -1.423, "energy_above_hull_meV_per_atom": 7, "cohesive_energy_eV_per_atom": 4.07, "band_gap_eV": 1.13, "gap_is_direct": false, "least_direct_gap_eV": 1.66, "density_g_per_cm3": 5.01, "volume_Å3_per_atom": 29.82, "magnetic_order": "none", "dimensions_of_bonding": 3, "is_polar": false, "nearest_neighbours_Å": {"Se–Se": 2.4, "La–Se": 3.11, "Rb–Se": 3.54}, "neighbours": {"Rb": "8 Se at 3.54 Å", "La": "8 Se at 3.11 Å [LaSe₈ square antiprism]", "Se": "1 Se at 2.40 Å, 2 La at 3.11 Å and 2 Rb at 3.54 Å"}, "lowest_mixture_of_other_formulas": [{"formula": "LaSe2", "space_group": "P2_1/c", "share_of_atoms": 0.5, "formation_energy_eV_per_atom": -2.043, "structure_is_from": "the Materials Project"}, {"formula": "Rb2Se5", "space_group": "P2_12_12_1", "share_of_atoms": 0.292, "formation_energy_eV_per_atom": -0.71, "structure_is_from": "the Materials Project"}, {"formula": "Rb2Se3", "space_group": "Cmc2_1", "share_of_atoms": 0.208, "formation_energy_eV_per_atom": -0.967, "structure_is_from": "the Materials Project"}], "energy_above_that_mixture_meV_per_atom": 7}, "notes_on_the_results": {"notes": ["Through its 8 Se, La shares edges with 4 La. That count leaves out Rb.", "The relaxed crystal is itself among the listed phases, one from OQMD.", "No moments survive from a start with parallel spins.", "The band gap is indirect, from Γ to a point near k = (0.27, 0.27, 0). The least direct gap lies at a point near k = (0.27, 0.27, 0). Here k is in the reciprocal axes of the conventional cell."], "on_the_method": {"known_error": "On compounds with a large volume per atom in our tests, it missed measured formation enthalpies by 0.06 eV per atom and volumes by 1.7% on average. Its competing phases and elements may have used any of our builds. Put on one zero, their energies agreed within 0.13 meV per atom in nine of ten, but about one magnetic run in fifty ended in another state."}}, "run_times": {"relaxation_and_ground_state": ["The learned potential PET-MAD, first guess at the structure, which DFT may not use (12 atoms): 15 s on 4 vCPUs (AMD EPYC).", "r²SCAN+rVV10 single point, 2 runs (12 atoms): 7 s (96 k-points) and 8 s (36 k-points, spin-polarised) on 4 vCPUs (AMD EPYC).", "r²SCAN+rVV10 relaxation (12 atoms, 36 k-points, 6 steps): 12 s on 4 vCPUs (AMD EPYC).", "r²SCAN+rVV10 single point with band energies (12 atoms, 36 k-points, bands at 43 k-points): 7 s on 16 vCPUs (AMD EPYC).", "r²SCAN+rVV10 single point with band energies, 2 runs (12 atoms, 36 k-points): 12 s (bands at 29 k-points) and 15 s (bands at 21 k-points) on 4 vCPUs (AMD EPYC).", "Together these used 6.5 vCPU-minutes."]}}